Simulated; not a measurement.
{"formula": "Nb4CuSi", "space_group": "P4/mcc", "property": "surface energy and work function", "of": {"face": "(1 1 0)", "terminations": ["2 Nb, with Nb at 1.39 Å beneath it as cut", "Nb, with CuSi at 0.80 Å beneath it as cut"]}, "method": {"name": "r²SCAN on a slab", "program": "dft", "known_error": "In our r²SCAN tests, work functions were 0.2 eV too low on average and up to 0.7 (37 faces of 16 crystals), and five elements' mean surface energies within 21% of measurement; compounds' are untested."}, "notes": ["The surface stress is rough: in our test on one face of a metal, it went from 0.8 to 1.9 N/m with the mesh and the thickness.", "The cut breaks 40.8 Nb–Nb (2.79 to 3.31 Å), 9.1 Nb–Cu (2.66 Å) and 9.1 Nb–Si (2.65 Å) bonds per nm², for the two new faces together.", "The slab's two sides differ, so its energy and stress are their means, and any pair of numbers is in the order of the terminations.", "The slab is bare and stoichiometric. A learned potential (PET-OMat) chose its cut and starting positions, from which r²SCAN relaxed it, with its middle held. A reconstruction may have been missed, and no other thickness was tried."], "values": {"mean_surface_energy_J_per_m2": 2.58, "work_function_eV": [4.01, 3.8], "mean_tensile_surface_stress_averaged_over_directions_N_per_m": 1.8, "outer_atoms_move_out_from_slab_middle_A": [{"Nb": -0.14}, {"Nb": -0.33}]}, "structure": {"cell": {"a": 6.21, "c": 5.029}, "sites": [["Nb", "8m", 0.1591, 0.3417, 0], ["Cu", "2a", 0, 0, 0.25], ["Si", "2c", 0.5, 0.5, 0.25]], "relaxed_in": "r²SCAN", "starting_structure": "a calculated one from the Materials Project", "slab": {"atoms": 36, "thickness_A": 13.2, "surface_cell": {"a": 5.03, "b": 8.78, "gamma": 90.0}}}, "ground_state": {"method": "r²SCAN", "program": "dft", "energy_above_hull_meV_per_atom": 52, "magnetic_order": "none"}, "run_times": {"this_property": ["The learned potential PET-OMat, first guess at the structure, which DFT may not use (12 atoms): 7 s on 4 vCPUs (Intel Xeon).", "The learned potential PET-OMat, screening and relaxations of candidate slabs, 4 runs (at most 112 atoms): from 38 s (1 face) to 2.5 min (13 faces) on 16 vCPUs, summing to 4.7 min.", "r²SCAN relaxation in a fixed cell, 5 runs (cell with vacuum): from 41 s (36 atoms, 36 k-points, 5 steps) to 3.2 min (72 atoms, 18 k-points, 8 steps) on 16 vCPUs (AMD EPYC), summing to 6.7 min.", "r²SCAN single point, 6 runs: from 27 s (24 atoms, 585 k-points) to 2.4 min (72 atoms, 45 k-points, cell with vacuum) on 16 vCPUs (AMD EPYC), summing to 5.8 min.", "r²SCAN single point, 2 runs (12 atoms): 32 s (1,089 k-points) and 47 s (1,053 k-points) on 4 vCPUs.", "r²SCAN single point, 2 runs: 28 s (12 atoms, 1,155 k-points) and 29 s (24 atoms, 605 k-points) on 16 vCPUs.", "r²SCAN single point (36 atoms, 81 k-points, cell with vacuum): 4 s on one H100 GPU.", "r²SCAN relaxation in a fixed cell (36 atoms, 36 k-points, cell with vacuum, 6 steps): 37 s on 16 vCPUs (Intel Xeon).", "Together these used 5.1 vCPU-hours and 4 s of an H100.", "These runs were for 6 cuts of its faces together."]}}